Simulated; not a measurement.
{"formula": "Ba2Fe3O8", "space_group": "P-1", "property": "quasiparticle band gap", "method": {"name": "G₀W₀ from r²SCAN, without phonons or spin–orbit coupling, but for the values that name the coupling", "program": "VASP 6.6.1", "known_error": "In our tests on 16 magnetic insulators of 3d metals, G₀W₀ from r²SCAN missed the measured gap, mostly an optical one, by 0.35 eV on average and by 1.1 at worst, and was usually too narrow."}, "notes": ["The d orbitals of Fe are filled as in the ground state, but neither r²SCAN nor G₀W₀ has a U.", "Whether the gap is direct is judged in the zone of the magnetic cell, which is twice as large as the crystal's primitive cell and folds its bands.", "VASP gives the quasiparticle levels, in the ground state's magnetic order, and our own scripts extrapolate them in k-points and basis and interpolate them between k-points.", "The remaining notes are on the crystal's structure and ground state.", "r²SCAN+U can choose the wrong magnetic order, or give one to a crystal that really has none.", "With a U, an order of the d orbitals can distort a crystal far more than it really does."], "caution": "The crystal's structure or ground state is in some doubt; see the notes after the results.", "values": {"band_gap_eV": 1.95, "gap_type": "indirect, but nearly direct", "least_direct_gap_eV": 2.12, "numerical_error_eV": 0.21, "band_gap_with_spin_orbit_eV": 1.95, "band_gap_in_r²SCAN_eV": 1.04, "quasiparticle_weight_at_valence_top": 0.69, "quasiparticle_weight_at_conduction_bottom": 0.67}, "structure": {"cell": {"a": 5.265, "b": 6.391, "c": 6.476, "alpha": 110.29, "beta": 112.62, "gamma": 94.62}, "sites": [["Ba", "2i", 0.2534, 0.7198, 0.4456], ["Fe", "1a", 0, 0, 0], ["Fe", "2i", 0.4206, 0.2716, 0.9681], ["O", "2i", 0.1019, 0.0242, 0.7617], ["O", "2i", 0.2507, 0.2878, 0.1844], ["O", "2i", 0.3051, 0.4718, 0.7899], ["O", "2i", 0.3613, 0.8746, 0.1546]], "relaxed_in": "r²SCAN+U (U = 2.5 eV on Fe)", "starting_structure": "a guess, made by putting other elements into a known structure and scaling its cell"}, "ground_state": {"method": "r²SCAN+U", "program": "our DFT code", "energy_above_hull_meV_per_atom": 54, "band_gap_eV": 1.08, "magnetic_order": "antiferromagnetic"}, "notes_on_the_results": {"notes": ["By their charge within the atoms' spheres, the states at the top are 51% O p and 33% Fe d, and those at the bottom 50% Fe d and 30% O p. In these runs r²SCAN's own gap is 1.04 eV, and these two states lie 1.07 eV apart in it. The electrons' permittivity ε∞, in the RPA on r²SCAN's orbitals, is 5.7 on the finest mesh. The quasiparticles' weights Z are 0.69 at the top and 0.67 at the bottom.", "Convergence: meshes of 4 and 8 k-points, with the screening and the empty bands cut off at 100 eV, put the two edge states 2.07 eV apart. Extrapolating the mesh changes that by +0.03 eV, and extrapolating the basis by −0.15 eV. These steps are numerical, and only their sum is G₀W₀'s gap. The basis's effect was found on a coarse mesh, in the chemical cell with parallel spins, with cutoffs of up to 320 eV, and carried to these states by a fit on their orbitals. The gap's numerical error is about ±0.21 eV, mostly from the basis.", "With spin–orbit coupling and the spins along c, the gap is 1.95 eV. The shifts are those of like states in PBEsol+U, at the edges' k-points and others near them in energy. They are found in a fixed potential, so any reordering of the d orbitals is left out. Self-consistent r²SCAN+U was tried first, but didn't finish, or didn't reach this state or find its like levels.", "The remaining notes are on the crystal's structure and ground state.", "The crystal's relaxation began in space group C2/m with 13 atoms in the primitive cell, and didn't keep that symmetry.", "Against the structure on which the magnetic orders were first compared, the lowest one's relaxation strains the crystal by up to 8.4% and shifts atoms by up to 0.92 Å."]}, "run_times": {"this_property": ["Our DFT code, r²SCAN+U single point with band energies (26 atoms, 126 k-points, bands at 1 k-point, spin-polarised): 30 s on 16 vCPUs (Intel Xeon)."]}}